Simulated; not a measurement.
{"formula": "CaSO4", "space_group": "Cmcm", "property": "point defect", "of": {"defect": "Mg on Ca's site"}, "method": {"name": "r²SCAN supercell at one k-point, searched from several starting structures in PBEsol, relaxed in VASP, given its energies by single points in our DFT code, corrected for its size, and set against HSE06's band edges", "program": "VASP 6.6.1 for the supercells' structures, with our DFT code for their energies, our DFT code for the band edges and the permittivity, and pydefect 0.10.1 for the correction", "known_error": "This sort of defect wasn't checked systematically, but donors' levels deeper than 0.1 eV were 0.4 eV from measured ones on average, and anion vacancies' 0.6 eV, and localised holes were up to 0.8 eV too deep; formation energies were 0.5 eV off for Schottky and Frenkel pairs, nearly all in halides, and a like calculation of neutral oxygen vacancies was 0.8 eV off. All those tests but the oxygen vacancies' had VASP's energies for the supercells, and not our DFT code's. The cells weren't relaxed again in our DFT code, which would usually change the energies only slightly. A capture's relaxation and emission peak are more sensitive to that."}, "notes": ["Charges from +2 to −2 were calculated, in a supercell of 72 atoms whose images lie 9.9 Å apart. There, at one mean-value k-point, away from Γ, VASP relaxed 15 defect structures with PBEsol, and then, with r²SCAN, the best at each charge that the defect held. A relaxation stops, often at its first step in the second functional, once it is predicted to gain under 4 meV more in the first or 8 meV in the second, and that gain is counted. One that runs out of steps may have up to 50 meV left. The size correction (after Kumagai and Oba) uses a static permittivity of 5.8 to 7.3 by axis.", "The remaining notes are on the crystal's structure and ground state.", "The gap in r²SCAN is typically 20 to 30% too narrow, by our tests."], "structure": {"cell": {"a": 7.005, "b": 6.203, "c": 7.011}, "sites": [["Ca", "4c", 0, 0.1495, 0.25], ["S", "4c", 0, 0.6531, 0.25], ["O", "8f", 0, 0.2036, 0.5813], ["O", "8g", 0.1702, 0.512, 0.25]], "relaxed_in": "r²SCAN", "starting_structure": "a measured one from the Crystallography Open Database"}, "values": {"host_band_gap_eV": 8.09, "stable_charges": [1, 0, -2], "transition_levels": [{"charges": "+1/0", "above_valence_band_eV": 1.02, "below_conduction_band_eV": 7.08, "kind": "hole localised at the defect"}, {"charges": "0/-2", "above_valence_band_eV": 6.3, "below_conduction_band_eV": 1.79}], "formation_energy_with_fermi_level_at_valence_band_top_eV": {"+1": -0.26, "0": 0.76, "-1": 7.99, "-2": 13.36}, "formation_energy_with_fermi_level_in_mid_gap_eV": 0.76, "growth_for_these_energies": {"favours_the_defect": "most", "chemical_potentials_from_elements_at_0_K_eV": {"Mg": -6.45, "Ca": -8.06}, "in_equilibrium_with": ["solid MgSO₄ from the Materials Project"]}, "unpaired_electrons": {"+1": 1, "0": 0, "-2": 0}, "capture_of_a_carrier": {"charge_before": 1, "captures": "electron", "zero_phonon_line_eV": 7.08, "relaxation_energy_eV": 1.3, "mean_phonon_energy_meV": 86, "huang_rhys_factor": 15.2, "classical_barrier_to_nonradiative_capture_eV": 6.41, "emission_peak_if_radiative_eV": 5.78, "emission_width_at_300_K_eV": 0.81}}, "ground_state": {"method": "r²SCAN", "program": "our DFT code", "energy_above_hull_meV_per_atom": 0, "magnetic_order": "none"}, "notes_on_the_results": {"notes": ["Aligned by the mean electrostatic potential, HSE06's valence-band top lies 0.83 eV below r²SCAN's, and its conduction-band bottom 0.36 eV above r²SCAN's, whose gap is 6.90 eV with the supercell's settings. Unless it is said below, a deep level stays put while those edges move, so its depth changes by that edge's shift.", "The formation energies and levels are from single points in our DFT code with r²SCAN, at the same k-point, on the structures that VASP relaxed: the perfect cell's and the defect's at charges of 0, −1 and −2, and also as the trapped hole distorts it. The elements' energies are our DFT code's too, as the chemical potentials are. The structures, the spins, the orbitals that decide which states count and the relaxation that follows a capture are VASP's. So are r²SCAN's own gap and band edges above, and the energy by which the perfect crystal traps a carrier, which therefore compares only roughly with the energies here.", "At the level (+1/0) the hole is localised on a single O (one with 1 Ca, 1 Mg and 1 S neighbours). Its energy is taken from the orbital that it empties, in the distorted cell with that orbital filled, since r²SCAN would spread it out, and moves with the valence-band top from r²SCAN to HSE06. The level (0/−2) takes more than one electron at once (negative U), and there the charge −1 lies 0.93 eV higher.", "At a charge of 0, it has 8 O at 2.22 to 2.62 Å, where Ca had 8 O at 2.35 to 2.55 Å. At a charge of −2, it has 5 O at 2.00 to 2.29 Å, where Ca had 8 O at 2.35 to 2.55 Å (of which 3 O are now 2.93 to 3.52 Å away), and lies 0.9 Å off the site, and one O atom has moved 1.9 Å off its site. At a charge of +1 the defect has the localised hole. 64% of its orbital is on one O, with 29% in all on two more O nearby. The first O's bond to S, of 1.47 Å, lengthens by 0.06 Å, its bond to Ca, of 2.47 Å, lengthens by 0.13 Å, and its bond to Mg, of 2.58 Å, lengthens by 0.33 Å.", "At a charge of +1 the defect can capture an electron from the conduction-band bottom, which frees 7.08 eV. The atoms then move, by 2.6 amu^½ Å in mass-weighted distance, and give 1.30 eV to phonons, so the emission peaks at 5.78 eV. Of that relaxation, 0.45 eV is the correction for the cell's size, mostly for the ions' polarisation beyond it. The motion and its forces are only those within the cell. By the forces that set off that motion, the phonons' mean energy is 86 meV, and so the Huang–Rhys factor is 15. That makes the band 0.79 eV wide at half its height in the cold, and 0.81 eV at 300 K. The two states' parabolas cross 6.4 eV up, which is the classical barrier to capture without light. Any error in HSE06's gap passes into these energies. Stiff modes rule the phonons' mean energy, so the Huang–Rhys factor is a lower bound. In our tests in GaN, this method's emission peaks were 0.15 to 0.9 eV too low.", "By this method a hole also traps itself in the perfect crystal, by 0.80 eV, so no more than the rest of its depth binds it to the defect.", "O₂ is taken as no richer than at 1000 K and 1 bar, and all else is at 0 K. With the Fermi level less than 0.26 eV above the valence-band top, or less than 1.42 eV below the conduction-band bottom, its energy is below zero, so it would form until it had pushed the Fermi level back.", "An electron that might trap itself beside it wasn't sought. This Mg has its usual valence at a charge of 0, so at −2 the last electrons may be trapped on the host's atoms beside it. Places off the site weren't searched at a charge of 0, and so small an ion may lie lower at one. Only the nearest neighbours are listed, so longer bonds may be left out. HSE06 often makes so wide a gap too narrow, by a few tenths of an eV or, in the widest, by over 2 eV, so levels may lie further from one edge or both than is given, and one just inside the true gap may be missed. The edges' error also passes into the formation energies of charged states, and of those with a shallow or localised carrier."]}, "run_times": {"this_property": ["Our DFT code, r²SCAN single point, 6 runs: from 7 s (12 atoms, 72 k-points) to 62 s (72 atoms, 1 k-point, spin-polarised, charged cell) on 4 vCPUs, summing to 3.4 min.", "Our DFT code, HSE06 single point (12 atoms, 32 k-points): 12 s on 16 vCPUs (AMD EPYC).", "Our DFT code, r²SCAN single point with band energies, 2 runs (12 atoms, 108 k-points): 8 s (bands at 4 k-points) and 14 s (bands at 16 k-points) on 4 vCPUs.", "Our DFT code, r²SCAN DFPT Γ-point phonons, permittivity and Born charges with their ground state (12 atoms, 72 k-points, further k-points of its own for the field's response): 16 s on 16 vCPUs (AMD EPYC).", "pydefect, finite-size charge corrections, 24 runs: 2 to 5 s each on 4 vCPUs, summing to 66 s.", "Its runs, timed or not, include those on the perfect crystal, and any on an element, but not those behind its hull of competing phases."]}}